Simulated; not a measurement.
{"formula": "Sr2MgAs2", "space_group": "Cmc2_1", "property": "electric field gradients and quadrupole couplings", "method": {"name": "r²SCAN+rVV10", "program": "dft", "known_error": "In our tests on 74 crystals, 83 quadrupole couplings of various elements lay typically 10% from the measured ones, and within 25% four times in five, though small ones can be far off."}, "notes": ["The gradients are for atoms at rest. Vzz is the tensor's principal value of largest size. A coupling is the size of eQVzz/h, for the isotope's tabulated quadrupole moment Q (Stone, IAEA, INDC(NDS)-0833, 2021). A site's number counts its element's sites in the structure's order.", "The remaining notes are on the crystal's structure and ground state.", "The gap in r²SCAN+rVV10 is typically 20 to 30% too narrow, by our tests."], "caution": "Some of these results are doubtful; see the notes after them.", "structure": {"cell": {"a": 4.438, "b": 16.758, "c": 7.66}, "sites": [["Sr", "4a", 0, 0.0366, 0], ["Sr", "4a", 0, 0.2037, 0.3339], ["Mg", "4a", 0, 0.405, 0.1493], ["As", "4a", 0, 0.1713, 0.7329], ["As", "4a", 0, 0.44, 0.7966]], "relaxed_in": "r²SCAN+rVV10", "starting_structure": "a calculated one, made by putting other elements into a structure from the Materials Project or the Crystallography Open Database and relaxing it with the learned potential PET-OMat"}, "values": {"sites": {"Sr1": {"Vzz_1e21_V_per_m2": 4.37, "asymmetry": 0.28, "isotope": "87Sr", "quadrupole_coupling_size_MHz": 32.2, "highest_NQR_line_MHz": 5.34}, "Sr2": {"Vzz_1e21_V_per_m2": 5.24, "asymmetry": 0.39, "isotope": "87Sr", "quadrupole_coupling_size_MHz": 38.6, "highest_NQR_line_MHz": 6.36}, "Mg": {"Vzz_1e21_V_per_m2": -0.86, "asymmetry": 0.86, "isotope": "25Mg", "quadrupole_coupling_size_MHz": 4.15, "highest_NQR_line_MHz": 1.12}, "As1": {"Vzz_1e21_V_per_m2": -5.03, "asymmetry": 0.03, "Vzz_axis": "at 81° to its shortest bond (to Mg)", "isotope": "75As", "quadrupole_coupling_size_MHz": 37.8, "highest_NQR_line_MHz": 18.9}, "As2": {"Vzz_1e21_V_per_m2": 6.66, "asymmetry": 0.89, "Vzz_axis": "at 38° to its shortest bond (to Mg)", "isotope": "75As", "quadrupole_coupling_size_MHz": 50.1, "highest_NQR_line_MHz": 28.2}}}, "ground_state": {"method": "r²SCAN+rVV10", "program": "dft", "energy_above_hull_meV_per_atom": 0, "magnetic_order": "none"}, "notes_on_the_results": {"notes": ["By Löwdin's projections, As1's p orbital along the axis of Vzz holds 1.48 electrons, and the two across it 1.46 each on average; As2's p orbital along the axis of Vzz holds 1.42 electrons, and the two across it 1.44 each on average. These counts move charge from anions to cations, so they compare only between sites with like neighbours, and to about 0.03 electron. In our tests an imbalance of under 0.2 electron followed the gradient poorly.", "Where the asymmetry is near 1, Vzz's sign and axis say little."]}, "run_times": {"this_property": ["r²SCAN+rVV10 single point with electric field gradients (10 atoms, 160 k-points): 23 s on 4 vCPUs (AMD EPYC).", "r²SCAN+rVV10 single point (10 atoms, 160 k-points): 32 s on 4 vCPUs (AMD EPYC).", "Together these used 3.7 vCPU-minutes."]}}